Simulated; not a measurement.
{"title": "On ZnF₂(110), HBr hands one Br to one Zn atom, and leaves with one of the surface's halogen atoms", "sort": "barrier of a ligand exchange", "process": "A model of a step in thermal atomic layer etching. Materials and reagents are varied systematically, so this pair needn't be a known or workable etch.", "equation": "F* + HBr → Br* + HF", "notation": "A star marks what is bound to the surface. Each gas is the one written molecule, though some would condense or form dimers, as those of Al and Ga do strongly.", "surface": "ZnF₂(110). The reacting atom is one of the top Zn atoms, chosen for its low coordination. It starts with 5 F as neighbours, of which no F is terminal. Only paths that hand the ligand to that atom were searched.", "series": [{"series": "On fluorides and fluorinated surfaces, HBr hands one Br to a metal atom, and leaves with one of the surface's halogen atoms", "what_changes": "the surface", "here": "ZnF₂(110)"}, {"series": "On the (110) face of a rutile difluoride, HBr hands one Br to a metal atom, and leaves with one of the surface's halogen atoms", "what_changes": "the compound", "here": "ZnF₂"}, {"series": "On ZnF₂(110), a reagent hands one Br to one Zn atom, and leaves with one of the surface's halogen atoms", "what_changes": "the reagent", "here": "HBr"}, {"series": "On ZnF₂(110), HL hands one L to one Zn atom, and leaves with one of the surface's halogen atoms", "what_changes": "the ligand L", "here": "Br"}], "method": {"slab": "The slab was cut from the crystal, at r²SCAN+rVV10's lattice, as a stoichiometric and nonpolar one whose ending the learned potential PET-MAD chose. Both its sides were relaxed in r²SCAN+rVV10 before its lowest atoms were held. For this record DFT relaxed all but the 40 held atoms of the slab's 144 (Zn₄₈F₉₆), in a periodic cell of 13.24 by 14.13 Å at 62° (1.65 nm²) that is 25 Å high.", "dft": "Plane-wave PAW DFT, with a cutoff of 570 eV (around which the plane waves fade out), the Γ point alone, Gaussian smearing of 0.02 eV and a dipole correction. Each gas is one molecule in a box, at the same cutoff. Structures were converged on r²SCAN+rVV10's own forces, to 0.03 eV/Å unless a doubt says otherwise, by our optimiser, in which a learned potential only chooses the next point. Each energy is then a single point with a search for lower electronic states, magnetic ones included. The values in HSE06-D3(BJ), rev-vdW-DF2, RPBE and ωB97M-V are such single points on r²SCAN+rVV10's structures, and not those methods' own minima or saddles. RPBE has no dispersion term, so can put a state that dispersion binds, as it does a large adsorbed molecule, far too high.", "search": "Paths were searched with the potential PET-MAD (PET-MAD-S 1.6, learned from r²SCAN without spin), with D3(BJ) added. From 16 choices of reacting atoms it relaxed 160 poses with the bonds half made, tried to climb from 18 of them to saddles, and drove the bonds from 20 other starts, and found 16 paths, repeats included. The choices were of these sorts: H goes to a bridging F that isn't bonded to that Zn atom; H goes to a bridging F of the same Zn atom. 2 of the lowest paths were then tried in DFT. The record gives one that runs downhill from the gas if there is one, and otherwise the lowest, preferring those without side reactions. A lower path, or another reaction altogether, may exist. Any barrier between the gas and the path's start wasn't searched for in DFT. Where a path's products lie above its saddle, it was ranked mostly by their energy in the potential.", "zero_point_terms": "They are harmonic, from the vibrations of 18 atoms at and around the reacting bonds, with all the others held.", "warnings": "The optimiser's points go through the program's interface for dynamics, which can warn of a trajectory's energy whenever the search jumps to an unrelated structure. A real change of electronic state at a given structure shows against its single point, and is then listed as a doubt."}, "known_errors": ["This sort missed our check against the temperatures at which chlorosilanes begin to exchange Cl for F on fluoride powders, which tests only an order. Over 14 cases, the path's highest point over the free reagent in r²SCAN+rVV10 put 16 of 22 like pairs (73%) in the measured order, where the mark was 75% and chance gives 50%. No other reagent or sort of surface was tested. Si(CH₃)₄, which doesn't react, lay above SiCl₄ on 5 of the 5 fluorides that have both values, where the mark was 5 of 6. No single step's measured barrier was found.", "A search with twice the effort and another seed led DFT to a highest saddle or a product over 0.1 eV lower in 8 of 28 repeated cases (by up to 1.19 eV), and to another sort of outcome in 3. On bare oxides alone, it found a lower one in 4 of 7. A finer k-mesh changed 14 cases' energies by 0.003 eV on average (0.4% of their mean size), and by at most 0.01.", "Molecules and crystals passed our check of the changes between like cases, against measured or tabulated enthalpies, which include the vibrations that these energies lack. r²SCAN+rVV10's mean errors, with their shares of the enthalpies' mean size, were 0.17 eV (5%) for 19 sublimations of halides, 0.10 eV (9%) for 13 gaseous dimers and adducts, 0.31 eV (33%) for 9 gas reactions that each exchange two to four F for Cl (half of it from InF₃ alone) and 0.33 eV (35%) for 4 reactions that form gaseous acetylacetonates. In the first two groups its values mostly lie above the enthalpies. On r²SCAN+rVV10's structures the four shares were 4, 8, 50 and 52% in HSE06-D3(BJ); 11, 10, 39 and 46% in rev-vdW-DF2; 43, 42, 41 and 53% in RPBE; 4, 5, 35 and 24% in ωB97M-V.", "Energies are electronic ones, extrapolated to no smearing, with no zero-point, thermal or entropy terms and no spin–orbit coupling. They hold for this slab and coverage, and the slab's size wasn't varied for this case.", "No deeper bound state was searched for in this case."], "doubts": ["Some of these results are doubtful; see the notes after them."], "reacting_bonds": {"site_and_mechanism": "H goes to a bridging F that isn't bonded to that Zn atom", "bonds_to_form": ["Br146–Zn43", "H145–F134"], "bonds_to_break": ["H145–Br146"], "bonds_free_to_break_or_stay": ["F134–Zn36", "F134–Zn38"]}, "outcome": "No saddle was found, and the barrier is unknown. The path's start and end are nearly one structure, at -1.08 eV from the reactants apart, and the way there wasn't calculated.", "values": [{"quantity": "barrier", "definition": "No saddle was found, in r²SCAN+rVV10. The other methods didn't test that.", "eV": null}, {"quantity": "reaction energy", "definition": "The energy of the products apart less that of the reactants apart. It's negative where the step releases energy. The surface after was relaxed from this path's end, and may not be in its lowest form.", "eV": {"r²SCAN+rVV10": -0.27, "HSE06-D3(BJ)": -0.4, "rev-vdW-DF2": -0.25, "RPBE": -0.07, "ωB97M-V": -0.27}, "agreement": "The slab's 4 methods with dispersion agree on the sign, and span 0.15 eV, or 56% of r²SCAN+rVV10's value. RPBE, without dispersion, has the same sign as r²SCAN+rVV10.", "zero_point_term_to_add_eV": {"r²SCAN+rVV10": 0.05}}, {"quantity": "reaction energy before anything leaves", "definition": "The energy of the path's end less that of the reactants apart.", "eV": {"r²SCAN+rVV10": -1.08, "HSE06-D3(BJ)": -1.02, "rev-vdW-DF2": -0.87, "RPBE": -0.32, "ωB97M-V": -0.91}, "agreement": "The slab's 4 methods with dispersion agree on the sign, and span 0.21 eV, or 19% of r²SCAN+rVV10's value. RPBE, without dispersion, has the same sign as r²SCAN+rVV10.", "zero_point_term_to_add_eV": {"r²SCAN+rVV10": 0.09}}, {"quantity": "desorption energy of what leaves", "definition": "The energy of the products apart less that of the path's end. It includes the surface's relaxation afterwards, and no barrier to it was searched for.", "eV": {"r²SCAN+rVV10": 0.81, "HSE06-D3(BJ)": 0.62, "rev-vdW-DF2": 0.62, "RPBE": 0.25, "ωB97M-V": 0.64}, "agreement": "The slab's 4 methods with dispersion agree on the sign, and span 0.19 eV, or 23% of r²SCAN+rVV10's value. RPBE, without dispersion, has the same sign as r²SCAN+rVV10.", "zero_point_term_to_add_eV": {"r²SCAN+rVV10": -0.04}}, {"quantity": "reaction energy once the surface has settled", "definition": "The same equation's energy, with the surface after in the lowest form that a separate search found for the ligand on that atom. It was relaxed by DFT, at a cutoff of 570 eV throughout, and no path to it was calculated. This record's doubts don't cover that form.", "eV": {"r²SCAN+rVV10": -0.42, "rev-vdW-DF2": -0.44, "RPBE": -0.2, "HSE06-D3(BJ)": -0.5, "ωB97M-V": -0.45}, "agreement": "The slab's 4 methods with dispersion agree on the sign, and span 0.08 eV, or 19% of r²SCAN+rVV10's value. RPBE, without dispersion, has the same sign as r²SCAN+rVV10."}], "states": {"about": "All of these are r²SCAN+rVV10's, unless a key names another method. An atom's number is its place in the cell, and a bonded neighbour is any atom within about 1.3 times the sum of the covalent radii, which at a saddle can be a mere contact. Energies count from the surface before the step, with any arriving gas far away. Stiff vibrations are the harmonic ones above 1300 cm⁻¹, of the atoms around the reacting bonds alone. A slab's gap and edges are those of the whole thin slab at its k-points, surface states and underside included, so they aren't the material's own. Where a molecule has no bound empty level, its LUMO is a state of its box. The dipole is the whole cell's, and is positive where its positive end is on top.", "in_order": [{"state": "the surface before the step", "is": "a minimum", "lengths_Å": {"F134–Zn36": 1.93, "F134–Zn38": 1.93}, "bonded_neighbours_Å": {"Zn36": "F133 1.93, F134 1.93, F121 2.08, F120 2.09, F119 2.12, F122 2.12", "Zn38": "F135 1.93, F134 1.93, F124 2.08, F123 2.09, F122 2.12, F125 2.12", "Zn43": "F87 1.96, F100 2.00, F97 2.00, F120 2.00, F123 2.00", "F134": "Zn36 1.93, Zn38 1.93"}, "bader_charges_e": {"Zn36": 1.52, "Zn38": 1.52, "Zn43": 1.52, "F134": -0.75}, "gap_eV": {"r²SCAN+rVV10": 3.8, "HSE06-D3(BJ)": 5.56}, "band_edges_from_the_vacuum_eV": {"r²SCAN+rVV10": {"highest_filled": -8.33, "lowest_empty": -4.53}, "HSE06-D3(BJ)": {"highest_filled": -9.63, "lowest_empty": -4.06}}, "dipole_e_Å": -0.01}, {"state": "the arriving gas", "is": "a molecule of HBr", "lengths_Å": {"H145–Br146": 1.42}, "stiff_vibrations_per_cm": [2637], "bonded_neighbours_Å": {"H145": "Br146 1.42", "Br146": "H145 1.42"}, "bader_charges_e": {"H145": 0.13, "Br146": -0.13}, "homo_lumo_gap_eV": {"r²SCAN+rVV10": 6.8, "HSE06-D3(BJ)": 7.32}}, {"state": "the path's end", "is": "a minimum", "energy_eV": -1.08, "lengths_Å": {"Br146–Zn43": 2.4, "H145–F134": 1.04, "H145–Br146": 1.86, "F134–Zn36": 2.21, "F134–Zn38": 2.22}, "stiff_vibrations_per_cm": [2011], "bonded_neighbours_Å": {"Zn36": "F133 1.92, F120 2.00, F122 2.03, F119 2.04, F121 2.06, F134 2.21", "Zn38": "F135 1.92, F123 2.00, F122 2.03, F125 2.04, F124 2.06, F134 2.22", "Zn43": "F100 2.05, F97 2.05, F87 2.07, F123 2.13, F120 2.13, Br146 2.40", "F134": "H145 1.04, Zn36 2.21, Zn38 2.22", "H145": "F134 1.04, Br146 1.86", "Br146": "H145 1.86, Zn43 2.40"}, "bader_charges_e": {"Zn36": 1.52, "Zn38": 1.52, "Zn43": 1.42, "F134": -0.75, "H145": 0.64, "Br146": -0.53}, "gap_eV": {"r²SCAN+rVV10": 3.19, "HSE06-D3(BJ)": 4.2}, "dipole_e_Å": -0.09}, {"state": "the surface after the step", "is": "a minimum", "lengths_Å": {"Br146–Zn43": 2.65}, "bonded_neighbours_Å": {"Zn36": "F133 1.93, F120 2.03, F122 2.07, F119 2.08, F121 2.09, Br146 2.58", "Zn38": "F135 1.93, F123 2.03, F122 2.07, F125 2.08, F124 2.09, Br146 2.58", "Zn43": "F87 2.03, F120 2.07, F123 2.07, F97 2.07, F100 2.07, Br146 2.65", "Br146": "Zn36 2.58, Zn38 2.58, Zn43 2.65"}, "bader_charges_e": {"Zn36": 1.46, "Zn38": 1.46, "Zn43": 1.46, "Br146": -0.53}, "gap_eV": {"r²SCAN+rVV10": 3.68, "HSE06-D3(BJ)": 4.88}, "band_edges_from_the_vacuum_eV": {"r²SCAN+rVV10": {"highest_filled": -8.15, "lowest_empty": -4.47}, "HSE06-D3(BJ)": {"highest_filled": -8.88, "lowest_empty": -4.0}}, "dipole_e_Å": 0.04, "other_bonds_since_the_reactants": "Zn36–Br146 and Zn38–Br146 formed"}, {"state": "the leaving gas", "is": "a molecule of HF", "lengths_Å": {"H145–F134": 0.92}, "stiff_vibrations_per_cm": [4093], "bonded_neighbours_Å": {"F134": "H145 0.92", "H145": "F134 0.92"}, "bader_charges_e": {"F134": -0.72, "H145": 0.72}, "homo_lumo_gap_eV": {"r²SCAN+rVV10": 9.74, "HSE06-D3(BJ)": 10.74}}]}, "structures": {"about": "Positions in Å of the reacting groups and the atoms that hold them, with the vacuum along +z. The minima and saddles are r²SCAN+rVV10's. The slab is periodic in its plane, so two bonded atoms may be printed a cell apart.", "the path's end": "Zn36 6.64 4.59 13.83; Zn38 6.64 7.90 13.83; Zn43 9.97 6.24 14.03; F87 9.90 6.24 11.96; F97 11.19 4.61 13.84; F100 11.19 7.87 13.84; F119 6.64 3.02 12.52; F120 8.64 4.60 13.78; F121 4.60 4.72 13.99; F122 6.58 6.24 12.65; F123 8.64 7.89 13.79; F124 4.60 7.76 13.99; F125 6.64 9.46 12.52; F133 6.59 3.15 15.10; F134 6.81 6.24 15.29; F135 6.59 9.34 15.10; H145 7.73 6.24 15.78; Br146 9.49 6.24 16.38"}, "notes_on_the_results": {"doubts": ["One of the potential's lowest adsorbed complexes reacted as DFT relaxed it, by this step or another, so there may be a way with no barrier."]}, "run_times": ["search for a molecule's low forms with the learned potential OrbMol-v2, 2 runs (2 atoms): 9 to 16 s each on 8 vCPUs (AMD EPYC).", "search for the step's paths with the learned potential PET-MAD and D3(BJ) (146 atoms): 2,699 s on 16 vCPUs (AMD EPYC).", "r²SCAN+rVV10 relaxation, with the learned potential PET-MAD choosing the steps, 8 runs (144 to 146 atoms): 35 to 134 s each on 16 vCPUs (AMD EPYC).", "r²SCAN+rVV10 single point, with a search for lower electronic states, 9 runs (144 to 146 atoms): 59 to 86 s each on 16 vCPUs (AMD EPYC).", "r²SCAN+rVV10 relaxation of a molecule in the DFT code, with the learned potential PET-MAD choosing the steps, 3 runs (2 atoms): 12 to 18 s each on 8 vCPUs (AMD EPYC).", "r²SCAN+rVV10 single point of a molecule in the DFT code, with a search for lower electronic states, 5 runs (2 atoms): 13 to 36 s each on 8 vCPUs (AMD EPYC).", "r²SCAN+rVV10 search for saddles and their ends in the DFT code, with the learned potential PET-MAD choosing the steps (146 atoms): 1,163 s on 16 vCPUs (AMD EPYC).", "rev-vdW-DF2 single point of a molecule in the DFT code, with a search for lower electronic states, 4 runs (2 atoms): 14 to 19 s each on 8 vCPUs (AMD EPYC).", "RPBE single point of a molecule in the DFT code, with a search for lower electronic states, 4 runs (2 atoms): 8 to 9 s each on 8 vCPUs (AMD EPYC).", "HSE06-D3(BJ) single point of a molecule in the DFT code, with a search for lower electronic states, 4 runs (2 atoms): 13 to 21 s each on 8 vCPUs (AMD EPYC).", "ωB97M-V single point of a molecule in the DFT code, with a search for lower electronic states, 4 runs (2 atoms): 32 to 66 s each on 8 vCPUs (AMD EPYC).", "rev-vdW-DF2 single point, with a search for lower electronic states, 3 runs (144 atoms): 43 to 46 s each on 16 vCPUs (AMD EPYC).", "RPBE single point, with a search for lower electronic states, 3 runs (144 atoms): 31 to 44 s each on 16 vCPUs (AMD EPYC).", "HSE06-D3(BJ) single point, with a search for lower electronic states, 3 runs (144 atoms): 15 to 18 s each on one H200.", "ωB97M-V single point, with a search for lower electronic states (144 atoms): 37 s on one H100.", "rev-vdW-DF2 single points on 2 structures in the DFT code, with a search for lower electronic states (146 atoms): 84 s on 16 vCPUs (AMD EPYC).", "RPBE single points on 2 structures in the DFT code, with a search for lower electronic states (146 atoms): 90 s on 16 vCPUs (AMD EPYC).", "HSE06-D3(BJ) single points on 2 structures in the DFT code, with a search for lower electronic states (146 atoms): 41 s on one H200.", "ωB97M-V single points on 2 structures in the DFT code, with a search for lower electronic states (146 atoms): 84 s on one H200.", "r²SCAN+rVV10 force constants by finite differences in the DFT code, 3 runs (144 to 146 atoms): 829 to 929 s each on 16 vCPUs (AMD EPYC).", "r²SCAN+rVV10 force constants by finite differences in the DFT code, 2 runs (2 atoms): 31 to 41 s each on 8 vCPUs (AMD EPYC).", "ωB97M-V single point, with a search for lower electronic states, 2 runs (144 atoms): 41 to 44 s each on one H200.", "search for low forms with the learned potential PET-MAD and D3(BJ) (144 atoms): 1,177 s on 16 vCPUs (AMD EPYC).", "r²SCAN+rVV10 relaxation of a molecule in the DFT code, with the learned potential OrbMol-v2 choosing the steps, 2 runs (2 atoms): 12 to 13 s each on 16 vCPUs (AMD EPYC)."]}